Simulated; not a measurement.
{"material": "C2/c Ta₂O₅(110) on Im-3m Mo(110)", "what": "A dielectric film's permittivity, and the inverse capacitance of its ideal interface, calculated in r²SCAN+rVV10", "check_against_measurements": "The interface capacitance from this method failed its check against measurements, so it is only an ideal, abrupt interface's and shouldn't be taken for a real device's. On six measured capacitors it did worse than guessing, being about 60 m²/F too low for two of amorphous Al₂O₃, for which sapphire stood in, and from 7 too low to 9 too high for the others. The permittivities were far better than guessing, but also missed the bars that were set beforehand: the static one through a few crystals with soft modes, and the electronic one narrowly.", "cell": {"method": "Both lattices are from r²SCAN+rVV10 in VASP, and the electrode is strained to fit the film. This is the pair's smallest fit, whose faces needn't be those that would grow. The learned potential PET-MAD, with D3's dispersion, relaxed 32 placings and chose the endings and how the two lie. r²SCAN+rVV10 in our DFT code then relaxed the stack to 0.01 eV/Å, within any symmetry that it nearly had, and with the electrode's last 3 Å held where that potential left it. The DFT runs have no spin. It wasn't searched for unstable modes, and nothing tests whether the two would react.", "film": {"bulk_lattice_lengths_A": [12.798, 4.838, 5.511], "atoms": 140, "thickness_between_outer_atoms_A": 22.2, "plane_at_the_interface_before_relaxing": "4 O and 2 Ta"}, "electrode": {"bulk_lattice_lengths_A": [3.149, 3.149, 3.149], "atoms": 50, "thickness_between_outer_atoms_A": 8.7, "plane_at_the_interface_before_relaxing": "10 Mo", "strain_in_the_plane": "+4.6% and −0.0%"}, "shortest_distance_across": "2.13 Å, from the electrode's Mo to the film's O"}, "warnings": ["This is the B form of Ta₂O₅, which is made under pressure, and not the form of usual films."], "with_frozen_ions": {"method": "r²SCAN+rVV10, with electrons and then holes drawn in by a charged sheet over the film. The ions are frozen.", "program": "our DFT code", "no_value": "The gate changed the filling of the film's own levels by more than our limit, which is 2% of the added carriers, with both electrons and holes. That says nothing of a real stack's leakage, since this functional's gaps are too narrow and the levels may belong to the film's cut faces."}, "bulk_crystal": {"method": "The dielectric response of the film's bulk crystal in r²SCAN+rVV10, along the film's normal, at 0 K and in a fixed cell", "program": "our DFT code", "known_error": "Against measurements, the electronic value was 5% too high on average (41 crystals). The static one was a median of 5% off (43), but up to 60% too high where a mode is soft, and over three times too high in rutile.", "pressure_at_this_lattice_GPa": 0.1, "static_permittivity": 28.9, "electronic_permittivity": 5.05}, "structure": {"about": "As relaxed above. The first 140 atoms are the film's.", "cell_in_the_plane_A": [[5.511, 0.0], [2.341, 13.31]], "symbols": "O Ta O O O Ta O O Ta O O O Ta O O Ta O O O Ta O O Ta O O O Ta O O Ta O O O Ta O O Ta O O O Ta O O Ta O O O Ta O O Ta O O O Ta O O Ta O O O Ta O O Ta O O O Ta O O Ta O O O Ta O O Ta O O O Ta O O Ta O O O Ta O O Ta O O O Ta O O Ta O O O Ta O O Ta O O O Ta O O Ta O O O Ta O O Ta O O O Ta O O Ta O O O Ta O O Ta O O O Ta O Mo Mo Mo Mo Mo Mo Mo Mo Mo Mo Mo Mo Mo Mo Mo Mo Mo Mo Mo Mo Mo Mo Mo Mo Mo Mo Mo Mo Mo Mo Mo Mo Mo Mo Mo Mo Mo Mo Mo Mo Mo Mo Mo Mo Mo Mo Mo Mo Mo Mo", "positions_A": "0.95 4.81 38.16; 5.98 6.60 37.53; 1.97 1.77 38.03; 5.03 2.21 37.11; 4.29 6.38 36.97; 1.17 3.30 36.94; 3.24 0.08 36.16; 2.73 3.93 36.07; 4.89 1.00 35.65; 5.52 4.25 35.60; 1.18 1.84 35.23; 3.89 2.16 34.50; 3.96 4.30 34.57; 3.69 6.14 34.43; 6.38 6.53 33.53; 2.08 1.75 33.44; 2.18 3.85 33.42; 4.93 4.09 32.79; 0.52 1.72 32.48; 1.21 5.16 32.27; 3.27 1.95 31.90; 2.73 5.87 31.50; 4.82 2.68 31.22; 5.49 6.07 31.00; 1.10 3.71 30.74; 3.86 3.98 30.07; 3.96 6.09 29.97; 5.19 1.31 29.93; 2.42 1.66 29.04; 2.05 3.53 28.99; 2.16 5.64 28.88; 4.91 5.90 28.23; 0.53 3.53 27.98; 2.79 0.30 27.75; 3.28 3.72 27.45; 4.32 1.01 27.00; 4.80 4.44 26.71; 1.56 1.21 26.48; 1.09 5.49 26.22; 3.85 5.75 25.57; 5.54 1.21 25.46; 5.18 3.09 25.41; 2.41 3.43 24.52; 2.04 5.31 24.47; 3.75 0.77 24.37; 0.99 1.03 23.73; 6.03 5.29 23.45; 2.78 2.08 23.23; 3.27 5.50 22.93; 4.31 2.80 22.49; 4.80 6.23 22.19; 1.56 2.98 21.94; 2.69 0.62 21.73; 5.44 0.87 21.07; 5.51 3.02 20.96; 5.16 4.88 20.89; 2.32 5.18 19.87; 3.74 0.32 20.04; 3.75 2.59 19.84; 0.92 2.86 19.15; 2.11 0.30 19.04; 2.85 3.79 18.61; 4.86 0.64 18.46; 4.40 4.64 18.02; 1.01 1.26 17.86; 1.91 4.92 17.02; 2.57 2.39 17.29; 5.52 2.31 16.33; 5.71 4.20 16.70; 4.92 7.00 16.00; 4.88 11.46 38.16; 4.40 13.25 37.53; 5.90 8.43 38.03; 3.44 8.87 37.11; 2.71 13.04 36.97; 5.09 9.96 36.94; 1.65 6.74 36.16; 6.65 10.58 36.07; 3.31 7.65 35.65; 3.94 10.91 35.61; 5.11 8.49 35.23; 2.31 8.81 34.50; 2.38 10.96 34.57; 7.61 12.79 34.43; 4.79 13.19 33.53; 6.00 8.40 33.44; 6.11 10.50 33.42; 3.35 10.74 32.79; 4.44 8.38 32.48; 5.14 11.81 32.27; 1.68 8.60 31.90; 6.66 12.52 31.50; 3.23 9.33 31.22; 3.90 12.72 31.00; 5.03 10.36 30.74; 2.28 10.63 30.08; 2.38 12.75 29.98; 3.61 7.97 29.93; 6.35 8.31 29.03; 5.99 10.18 29.00; 6.09 12.29 28.89; 3.33 12.55 28.24; 4.46 10.18 27.98; 1.20 6.95 27.74; 1.70 10.38 27.45; 2.73 7.66 26.99; 3.23 11.09 26.72; 5.48 7.86 26.47; 5.03 12.14 26.23; 2.27 12.40 25.58; 3.95 7.86 25.45; 3.59 9.74 25.42; 6.34 10.07 24.52; 6.00 11.95 24.50; 2.15 7.41 24.37; 4.90 7.66 23.71; 4.46 11.95 23.48; 6.71 8.72 23.21; 7.22 12.17 22.96; 2.74 9.43 22.52; 3.25 12.86 22.23; 5.48 9.62 21.96; 6.60 7.26 21.67; 3.83 7.50 21.03; 3.93 9.63 20.95; 3.58 11.50 20.94; 6.33 11.82 20.11; 2.05 7.04 19.90; 2.15 9.18 19.92; 4.84 9.51 19.20; 6.03 7.04 18.83; 6.72 10.40 18.71; 3.28 7.35 18.40; 2.76 11.30 18.16; 4.84 8.04 17.64; 5.73 11.65 17.52; 6.53 9.13 17.31; 3.98 9.48 16.49; 4.07 11.42 16.81; 3.71 13.34 16.31; 2.23 5.16 6.00; 1.36 6.49 8.05; 2.23 5.14 10.25; 1.37 6.45 12.46; 2.23 5.12 14.68; 3.25 7.82 6.00; 2.38 9.15 8.05; 3.24 7.80 10.25; 2.37 9.17 12.40; 3.19 7.75 14.53; 4.27 10.48 6.00; 3.40 11.81 8.05; 4.27 10.48 10.23; 3.38 11.82 12.43; 4.32 10.33 14.42; 5.29 13.14 6.00; 2.08 1.16 8.05; 5.28 13.14 10.25; 2.11 1.15 12.47; 5.30 13.17 14.56; 3.96 2.50 6.00; 3.10 3.83 8.05; 3.98 2.50 10.28; 3.14 3.84 12.48; 3.98 2.45 14.65; 4.98 5.16 6.00; 4.12 6.49 8.05; 5.00 5.15 10.25; 4.08 6.52 12.40; 4.92 5.27 14.55; 6.00 7.82 6.00; 5.14 9.15 8.05; 6.01 7.81 10.24; 5.16 9.08 12.37; 6.16 7.85 14.49; 7.02 10.48 6.00; 6.15 11.81 8.05; 7.03 10.48 10.23; 6.14 11.78 12.44; 7.01 10.48 14.51; 2.53 13.14 6.00; 4.83 1.16 8.05; 2.53 13.14 10.26; 4.82 1.17 12.49; 2.43 12.97 14.55; 1.21 2.50 6.00; 5.85 3.83 8.05; 1.22 2.50 10.27; 5.89 3.81 12.45; 1.32 2.58 14.48"}, "notes_on_the_results": {"warnings": ["At the interface, 1 O of the film's atoms lost at least half of their bonds within it."]}, "run_times": ["structure search with the learned potential PET-MAD and D3 (190 atoms): 315 s on 16 vCPUs (Intel Xeon).", "r²SCAN+rVV10 relaxation of the stack in our DFT code (190 atoms): 1,626 s on 32 vCPUs (AMD EPYC).", "r²SCAN+rVV10 gating of the stack with frozen ions in our DFT code, 2 runs (190 atoms): 879 to 945 s each on 32 vCPUs (AMD EPYC).", "r²SCAN+rVV10 dielectric response of the bulk crystal in our DFT code (14 atoms): 169 s on 16 vCPUs (AMD EPYC)."]}